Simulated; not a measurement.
{"formula": "LiAlSi2O6", "space_group": "P2_1/c", "property": "spin–orbit splittings at the band edges", "method": {"name": "r²SCAN with spin–orbit coupling", "program": "dft", "known_error": "In our tests on 11 semiconductors with no atom heavier than tellurium, r²SCAN's split-off energies were typically 5% under the measured ones (in Carrier and Wei, arXiv:cond-mat/0403409), while its gaps are usually too narrow, and its spin splittings have had only one test against measurement (Sakano et al., arXiv:1205.3005)."}, "notes": ["The bands, and so the gap, were made self-consistent with spin–orbit coupling, with no atom moved.", "The crystal has an inversion, which with time reversal keeps every level twofold, so no band's spins are split.", "Coordinates of k are in the reciprocal axes of the conventional cell.", "The remaining notes are on the crystal's structure and ground state.", "The gap in r²SCAN is typically 20 to 30% too narrow, by our tests."], "values": {"r²SCAN_gap_without_the_coupling_eV": 6.46, "r²SCAN_gap_with_the_coupling_eV": 6.46, "valence_top_at": "zone-boundary point k = (0.5, 0, 0)", "conduction_bottom_at": "Γ", "valence_spin_splitting_meV": 0, "valence_spin_splitting_coefficient_α_eV_Å": 0, "conduction_spin_splitting_meV": 0, "conduction_spin_splitting_coefficient_α_eV_Å": 0}, "structure": {"cell": {"a": 9.076, "b": 8.437, "c": 5.166, "beta": 102.69}, "sites": [["Li", "4e", 0.2485, 0.0136, 0.4824], ["Al", "4e", 0.2499, 0.6548, 0.4784], ["Si", "4e", 0.0484, 0.1577, 0.8086], ["Si", "4e", 0.453, 0.1574, 0.2249], ["O", "4e", 0.1079, 0.2195, 0.1113], ["O", "4e", 0.1219, 0.5108, 0.2761], ["O", "4e", 0.1375, 0.669, 0.7565], ["O", "4e", 0.3616, 0.67, 0.2023], ["O", "4e", 0.3826, 0.515, 0.6721], ["O", "4e", 0.3912, 0.2211, 0.48]], "relaxed_in": "r²SCAN", "starting_structure": "a calculated one from the Materials Project"}, "ground_state": {"method": "r²SCAN", "program": "dft", "energy_above_hull_meV_per_atom": 7, "magnetic_order": "none"}, "notes_on_the_results": {"notes": ["Without the coupling, neither edge is a threefold level that lies clear of the other bands, so no split-off energy is given."]}, "run_times": {"this_property": ["r²SCAN+SOC single point with band energies (40 atoms, 24 k-points, with a search for the band edges over many further k-points): 24 s on 16 vCPUs (AMD EPYC)."]}}